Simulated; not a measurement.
{"formula": "CaY2Pd4Ga2", "space_group": "C2/m", "property": "optical response and colour of a metal", "method": {"name": "r²SCAN", "program": "dft", "known_error": "In our tests on 21 metals, its reflectance near 633 nm missed the measured one by 4 percentage points in the median, but by 19 to 28 in copper, TiN and AuAl₂, and in an earlier test by 38 in VN."}, "notes": ["The spectrum is that of independent particles, without local fields or spin–orbit coupling. The free electrons' damping isn't calculated, but taken as 0.1 eV. The transitions between bands are smeared by 0.1 eV, and their lifetimes, which would smooth peaks and dips, are left out.", "A reflectance is a flat surface's at normal incidence, and the colour is that of its mirror reflection in daylight. They and ε are means over polarisations. The film is free-standing and has that mean ε, and the sunlight is AM1.5G. The sphere is far smaller than the wavelength, and a value for a range is a mean over photon energy.", "The lowest plasmon is taken as the first energy at which ε₁ rises through zero with an ε₂ under 2, or under 5 if that zero is sharp. The strongest peak of energy loss can lie far higher. Over 8 eV ε₁ often grazes zero, so the plasmon can be many eV wide, and another zero could have counted. Its energy hasn't been tested against measurement."], "structure": {"cell": {"a": 10.189, "b": 4.282, "c": 8.547, "beta": 96.72}, "sites": [["Ca", "2a", 0, 0, 0], ["Y", "4i", 0.379, 0, 0.6173], ["Pd", "4i", 0.0917, 0, 0.6289], ["Pd", "4i", 0.2745, 0, 0.9083], ["Ga", "4i", 0.3168, 0, 0.2191]], "relaxed_in": "r²SCAN", "starting_structure": "a calculated one from the Open Quantum Materials Database"}, "values": {"unscreened_plasma_energy_of_free_electrons_eV": 3.9, "least_unscreened_plasma_energy_over_polarisations_eV": 2.85, "polarisation_of_plasmon_and_onset": "in the direction in which the crystal conducts best", "lowest_plasmon_eV": 11.92, "interband_onset_eV": null, "reflectance_percent": {"450 nm": 44, "550 nm": 53, "633 nm": 62, "650 nm": 63}, "permittivity_at_633_nm": {"ε1": -7.3, "ε2": 10}, "interband_ε2": {"0.5 eV": 90, "0.75 eV": 58, "1 eV": 38, "1.25 eV": 26, "1.5 eV": 15, "2 eV": 9.5, "3 eV": 6.8, "5 eV": 7.0}, "plasmonic_quality_−ε1/ε2_at_633_nm": 0.73, "colour_CIELAB": {"L*": 78, "a*": 3, "b*": 11, "C*": 11}, "sunlight_absorbed_by_an_opaque_piece_percent": 37, "daylight_through_a_10_nm_film_percent": 43, "width_of_hyperbolic_range_eV": 0.0, "absorption_of_a_small_sphere_in_water_um2_per_um3": {"400 to 700 nm": 29, "700 to 1350 nm": 5.1}, "mean_interband_ε2_from_800_to_2500_nm": 42}, "ground_state": {"method": "r²SCAN", "program": "dft", "energy_above_hull_meV_per_atom": 57, "magnetic_order": "none"}, "notes_on_the_results": {"notes": ["The free electrons' plasma energy is 3.90 eV (5.0 along b, 3.5 at 5° from c and 2.9 nearly perpendicular to the bc plane). The plasmon is given for light polarised in the direction in which the crystal conducts best. That polarisation's ε₁ first rises through zero at 3.24 eV, but with an ε₂ of 5.2 that is too damped to count as a plasmon. The lowest zero that is sharp, or has little loss, is the plasmon at 11.92 eV.", "Up to 8 eV, the mean ε₂ of the transitions between bands has a local peak of 8.3 at 4.0 eV. For light polarised in the direction in which the crystal conducts best, the ε₂ of the transitions between bands is already over 1 at 0.3 eV, the lowest energy that is looked at, so no onset is given. A clear window, in which it stays under 1 just above the plasmon, is looked for only where the plasmon lies under 5 eV.", "At 633 nm, by axis, ε is −12 + 8.2i along b, −7.1 + 11i at 30° from c and −3.3 + 11i at 23° from a. Depending on the polarisation, the reflectance runs from 54 to 74%, a contrast of 20 points.", "The absorption of a small sphere of it in water has no strong, clear peak between 0.5 and 5 eV, but rises to 67 μm² per μm³ by 5 eV. The sphere's plasmon needs ε₁ near −3.5 and a small ε₂.", "From 2.48 eV to 4.46 eV, ε₁ is negative for one polarisation and positive for another, and that is the widest of several such stretches. But to count as hyperbolic it has to be larger in size than ε₂ in both, and no such range is 0.05 eV wide. Within that stretch it comes nearest at 3.12 eV, where ε is −3.2 + 7.6i at 30° from c and 3.0 + 7.1i at 23° from a."]}, "run_times": {"this_property": ["r²SCAN single point with independent-particle optics (9 atoms, 300 k-points, 156 bands, k·p interpolation between the k-points): 1.9 min on 4 vCPUs (AMD EPYC)."]}}